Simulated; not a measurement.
{"formula": "Ba2AuGa", "space_group": "P2_1/m", "property": "relaxed structure and formation energy", "method": {"name": "r²SCAN", "program": "dft", "known_error": "On alloys and other crystals with few anions or none in our tests, it missed measured formation enthalpies by 0.05 eV per atom and volumes by 1.5% on average. Its competing phases and elements may have used any of our builds. Put on one zero, their energies agreed within 0.13 meV per atom in nine of ten, but about one magnetic run in fifty ended in another state."}, "notes": ["A learned potential took the relaxation's first steps, and DFT finished it. No distortion of lower symmetry was looked for, except any that an order of spins or orbitals brings, so the crystal may be unstable against one.", "The values with spin–orbit coupling rest on a further run, with no atom moved. All the others leave it out.", "The hull is built from a list of measured and predicted phases of these elements, in the same method. Most of those were relaxed by a learned potential and then loosely by DFT, which in a few left the potential's cell as it was.", "In our tests the cohesive energies of 22 transition metals missed by 0.4 eV per atom on average, and a compound carries its elements' errors in proportion.", "The states at the Fermi level are averaged over about 0.1 eV.", "A label such as Ba1 counts that element's sites, in the structure's order.", "The formation energy is relative to bcc Ba, fcc Au and α-Ga.", "Our list of phases has no other structure of this formula, so none was compared."], "structure": {"cell": {"a": 6.195, "b": 4.8, "c": 9.462, "beta": 102.16}, "sites": [["Ba", "2e", 0.2201, 0.25, 0.4224], ["Ba", "2e", 0.7207, 0.25, 0.9328], ["Au", "2e", 0.6721, 0.25, 0.2769], ["Ga", "2e", 0.1803, 0.25, 0.7703]], "relaxed_in": "r²SCAN", "before_relaxation": {"source": "a calculated one from the Alexandria database", "space_group": "P2_1/m", "cell": {"a": 6.315, "b": 4.794, "c": 9.573, "beta": 102.99}, "sites": [["Ba", "2e", 0.2181, 0.25, 0.4244], ["Ba", "2e", 0.7188, 0.25, 0.9308], ["Au", "2e", 0.6678, 0.25, 0.2778], ["Ga", "2e", 0.1757, 0.25, 0.7723]]}}, "values": {"formation_energy_eV_per_atom": -0.595, "energy_above_hull_meV_per_atom": 43, "cohesive_energy_eV_per_atom": 3.18, "band_gap_eV": 0.0, "states_at_fermi_level_per_eV_per_atom": 0.46, "unenhanced_sommerfeld_coefficient_mJ_per_K2_per_mol_of_atoms": 1.09, "density_g_per_cm3": 6.54, "volume_Å3_per_atom": 34.38, "magnetic_order": "none", "formation_energy_with_spin_orbit_eV_per_atom": -0.603, "band_gap_with_spin_orbit_eV": 0.0, "states_at_fermi_level_with_spin_orbit_per_eV_per_atom": 0.45, "dimensions_of_bonding": 3, "is_polar": false, "nearest_neighbours_Å": {"Au–Ga": 2.64, "Ba–Au": 3.33, "Ba–Ga": 3.35}, "neighbours": {"Ba1": "3 Ga (1 at 3.35 and 2 at 3.65 Å), 4 Au (1 at 3.37, 1 at 3.38 and 2 at 3.67 Å) and 6 Ba (2 at 4.13, 2 at 4.21 and 2 at 4.22 Å)", "Ba2": "3 Au (1 at 3.33 and 2 at 3.69 Å), 4 Ga (1 at 3.38, 1 at 3.51 and 2 at 3.65 Å) and 6 Ba (2 at 4.04, 2 at 4.18 and 2 at 4.21 Å)", "Au": "2 Ga at 2.64 Å (131° apart) and 7 Ba at 3.33 to 3.69 Å", "Ga": "2 Au at 2.64 Å (131° apart) and 7 Ba at 3.35 to 3.65 Å"}, "lowest_mixture_of_other_formulas": [{"formula": "BaAu", "space_group": "Pnma", "share_of_atoms": 0.5, "formation_energy_eV_per_atom": -0.789, "structure_is_from": "the Materials Project"}, {"formula": "Ba8Ga7", "space_group": "P2_13", "share_of_atoms": 0.288, "formation_energy_eV_per_atom": -0.468, "structure_is_from": "the Materials Project"}, {"formula": "Ba5Ga6", "space_group": "P6_3/mcm", "share_of_atoms": 0.211, "formation_energy_eV_per_atom": -0.515, "structure_is_from": "the Materials Project"}], "energy_above_that_mixture_meV_per_atom": 43}, "notes_on_the_results": {"notes": ["No lower state came from starting with parallel or opposed spins."]}, "run_times": {"relaxation_and_ground_state": ["The learned potential PET-MAD, first guess at the structure, which DFT may not use (8 atoms): 13 s on 4 vCPUs (AMD EPYC).", "r²SCAN single point, 8 runs (8 atoms): from 15 s (120 k-points, light settings) to 69 s (120 k-points, spin-polarised, light settings) on 4 vCPUs (Intel Xeon), summing to 5.1 min.", "r²SCAN single point, 3 runs: from 13 s (8 atoms, 324 k-points) to 17 s (16 atoms, 60 k-points, spin-polarised, light settings) on 16 vCPUs, summing to 46 s.", "r²SCAN relaxation (8 atoms, 144 k-points, 5 steps): 10 s on 16 vCPUs (AMD EPYC).", "r²SCAN single point with band energies (8 atoms, 168 k-points, bands at 256 k-points): 10 s on 16 vCPUs (AMD EPYC).", "r²SCAN single point with density of states (8 atoms, 80 k-points, 640-point k-mesh for the density of states): 8 s on 16 vCPUs (AMD EPYC).", "r²SCAN+SOC single point with density of states (8 atoms, 80 k-points, 640-point k-mesh for the density of states): 39 s on 16 vCPUs (Intel Xeon).", "Together these used 51 vCPU-minutes."]}}